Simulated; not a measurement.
{"formula": "NbON", "space_group": "C2/m", "property": "band gap", "method": {"name": "HSE06, without phonons or spin–orbit coupling, but for the values that name the coupling", "program": "dft", "known_error": "In our tests on 25 oxides of early transition metals to which it gave 2 to 4 eV, HSE06 missed the measured gap, mostly an edge of absorption, by 0.4 eV on average, and was usually too wide."}, "notes": ["HSE06's band edges were sought on its k-mesh, at points where the ground state's bands lie at or near their edges, and where its own levels pointed to a narrower gap. So a place that symmetry doesn't fix is usually taken from those bands, and is only rough.", "Coordinates of k are in the reciprocal axes of the conventional cell."], "values": {"band_gap_eV": 2.69, "gap_type": "indirect", "valence_top_at": "near k = (0.66, 0.33, −0.03)", "conduction_bottom_at": "zone-boundary point k = (0, 0, 0.5)", "least_direct_gap_eV": 2.89, "least_direct_gap_at": "zone-boundary point k = (0, 0, 0.5)", "band_gap_with_spin_orbit_eV": 2.69}, "measured": ["Measured on NbNO (P21/c): band gap 2.1 eV (film).", "Measured on NbNO (P21/c): optical gap 2.1 eV (at an unstated temperature, on a film)."], "structure": {"cell": {"a": 13.064, "b": 3.852, "c": 6.778, "beta": 107.85}, "sites": [["Nb", "4i", 0.1041, 0, 0.216], ["Nb", "4i", 0.1863, 0, 0.8095], ["O", "4i", 0.1414, 0, 0.5084], ["O", "4i", 0.3665, 0, 0.7907], ["N", "4i", 0.053, 0, 0.8611], ["N", "4i", 0.2583, 0, 0.1464]], "relaxed_in": "r²SCAN", "starting_structure": "a calculated one from the Materials Project"}, "ground_state": {"method": "r²SCAN", "program": "dft", "energy_above_hull_meV_per_atom": 58, "band_gap_eV": 1.99, "magnetic_order": "none"}, "notes_on_the_results": {"notes": ["Spin–orbit coupling doesn't change the gap in r²SCAN on this structure, and so is taken not to change HSE06's.", "The remaining notes are on the crystal's structure and ground state.", "The crystal lies 58 meV per atom above another structure of this formula, a measured one (COD 1525453) in space group P2_1/c."]}, "run_times": {"this_property": ["HSE06 single point with band energies (12 atoms, 72 k-points, bands at 5 k-points): 18 s on 16 vCPUs (AMD EPYC).", "r²SCAN+SOC single point with band energies (12 atoms, 72 k-points, with a search for the band edges over many further k-points): 7 s on 16 vCPUs (AMD EPYC).", "Together these used 6.7 vCPU-minutes.", "Of these, the runs added for a study of the band edges with spin–orbit coupling (methods run: r²SCAN+SOC) used 1.9 vCPU-minutes.", "A calculation may also rest on runs that weren't added for it."]}}